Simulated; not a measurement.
{"material": "Ru₂Si on 6H-SiC(000-1)", "family": "contacts to silicon carbide", "design": {"semiconductor": "6H-SiC", "face": "(000-1)", "contact": "Ru2Si"}, "name": "Ru₂Si on 6H-SiC(000-1)", "semiconductor": "6H-SiC", "semiconductor_face": "(000-1)", "contact": "Ru2Si", "contact_structure": "Co₂Si type", "contact_space_group": "Pnma", "spin": "none, so any magnetic order is left out", "terminating_element": null, "segregated_element": null, "method": "Periodic cells of alternating semiconductor and contact, each with two interfaces and its own orientation of the contact, which takes the strain. The learned potential PET-MAD chose each cell's endings and arrangement. Our DFT code then relaxed all but the semiconductor's middle in r²SCAN (PAW, 480 eV). A barrier joins r²SCAN's Fermi level to the bulk's HSE06 band edges through the electrostatic potential in that middle, with spin–orbit coupling in the valence edge. It is the named face's, and the interface energy is the mean of that face's and the opposite one's. The interface energy is against the bulk semiconductor and the strained contact, whose strain energy is the learned potential's, at the chemical potentials given, which are in the middle of any range that is left free, and against the pure element for any added atoms. That with no reservoir has each cell at the potentials that favour it least, of those that the two crystals allow. A relaxation has settled once its forces are under 0.12 eV/Å and the next step promises under 0.03 eV, or once they are under 0.35 eV/Å and two steps have gained under 0.03 eV.", "check_against_measurements": {"summary": "This method failed its comparison with measurements on such contacts. Against 8 published barriers of cleanly laid or reacted contacts on bare 6H-SiC, it was 0.39 eV off (root mean square), and 0.18 eV too high on average. Seven more, on oxygen-covered 3C-SiC, were 0.71 eV too low. Over all 15, the difference between two contacts was 0.51 eV off, which is worse than the 0.41 eV of predicting none, and had the right sign in only 12 of 23 pairs that differ by 0.2 eV or more. Most compounds, and interface energies, are unchecked. The calculated gaps are 0.11 to 0.14 eV under the measured ones in Hara's thesis (Kyoto University). So these values are this method's, and aren't known to be a real contact's.", "properties": {}}, "notes": ["on this polar face the barrier is rough, as the potential's slope in the semiconductor's middle is followed in a straight line to the face", "every interface is clean and at 0 K; the search lets the outer 3 to 4 Å of each crystal mix, which for a reactive metal can take up most or all of the contact, as that may be only 11 Å thick", "the search is short and can miss the lowest arrangement, and the barriers have no image lowering or band bending", "the k-mesh is shifted to leave out the zone's centre, so states at a band's very edge aren't sampled; a negative barrier means that the Fermi level lies in the band, and its size is rough", "VASP supplied the band edges' small steps from the k-mesh to the true extrema, and the spin–orbit shift", "the search could add or remove outer atoms, so the element that meets the contact needn't be the one that usually ends this face"], "electron_barrier_eV": 1.06, "hole_barrier_eV": 1.85, "hse06_band_gap_eV": 2.91, "interface_energy_J_per_m2": 1.5, "interface_energy_with_no_reservoir_J_per_m2": 1.9, "values_are": "means over the cells", "cells_without_a_result": 0, "barrier_standard_error_eV": 0.19, "barrier_standard_error_is": "from the 0.27 eV by which such a contact's cells usually scatter", "chemical_potentials_against_the_elements_eV": {"Si": -0.36, "C": -0.36, "Ru": -0.42}, "cells": [{"contact_face": "(100)", "contact_strains_percent": [1.6, -4.7], "area_angstrom2": 57.4, "formula": "C56Ru39Si84", "electron_barrier_eV": 1.03, "hole_barrier_eV": 1.88, "interface_energy_J_per_m2": 1.27, "rough_electron_barrier_at_the_opposite_face_eV": 1.13, "k_mesh": [4, 4, 1], "largest_force_eV_per_angstrom": 0.031, "relaxation_settled": true, "thickest_mixed_layer_angstrom": 0.7, "contact_atoms": 59, "contact_atoms_over_3.6_angstrom_from_the_semiconductors": 36, "structure_from_the_learned_potential": {"lattice_angstrom": [[6.153, 5.329, 0.0], [-7.692, 2.664, 0.0], [1.024, -4.24, 36.077]], "species": ["Si", "Si", "Ru", "Ru", "Ru", "Ru", "Ru", "Ru", "Si", "Ru", "Si", "Si", "Si", "Ru", "Si", "Ru", "Si", "Si", "Si", "Si", "Si", "Si", "Si", "C", "C", "C", "C", "C", "C", "C", "Si", "Si", "Si", "Si", "Si", "Si", "Si", "C", "C", "C", "C", "C", "C", "C", "Si", "Si", "Si", "Si", "Si", "Si", "Si", "C", "C", "C", "C", "C", "C", "C", "Si", "Si", "Si", "Si", "Si", "Si", "Si", "C", "C", "C", "C", "C", "C", "C", "Si", "Si", "Si", "Si", "Si", "Si", "Si", "C", "C", "C", "C", "C", "C", "C", "Si", "Si", "Si", "Si", "Si", "Si", "Si", "C", "C", "C", "C", "C", "C", "C", "Si", "Si", "Si", "Si", "Si", "Si", "Si", "C", "C", "C", "C", "C", "C", "C", "Si", "Si", "Si", "Si", "Si", "Si", "Si", "C", "C", "C", "C", "C", "C", "C", "Si", "Si", "Si", "Si", "Si", "Si", "Si", "Ru", "Ru", "Ru", "Ru", "Ru", "Ru", "Si", "Si", "Si", "Si", "Ru", "Ru", "Ru", "Ru", "Ru", "Ru", "Ru", "Ru", "Si", "Si", "Si", "Si", "Ru", "Ru", "Ru", "Ru", "Ru", "Ru", "Ru", "Ru", "Si", "Si", "Si", "Si", "Ru", "Ru", "Ru", "Ru", "Ru", "Ru", "Ru", "Ru", "Si", "Si"], "cartesian_positions_angstrom": [[4.403, 3.795, -15.346], [1.189, 1.268, -15.429], [2.945, 5.618, -15.299], [-0.352, 2.973, -14.848], [-5.197, 2.021, -14.29], [-0.537, 0.238, -14.111], [2.409, 3.207, -13.81], [-2.319, 5.063, -13.814], [-4.145, 3.807, -13.096], [-2.534, 1.988, -13.055], [-0.763, 6.762, -12.802], [2.204, 5.521, -13.024], [-0.224, 2.327, -12.64], [0.153, 4.655, -12.613], [4.305, 4.23, -12.627], [-6.202, 3.532, -11.969], [-3.021, 1.81, -10.591], [-1.4, 4.461, -10.497], [1.425, 4.458, -10.464], [-4.608, 4.444, -10.368], [0.002, 7.066, -10.346], [4.585, 4.43, -10.339], [-0.014, 1.772, -10.224], [-3.016, 3.59, -9.872], [1.579, 6.241, -9.814], [3.011, 3.559, -9.8], [-1.544, 6.211, -9.749], [-1.563, 0.879, -9.746], [-6.138, 3.538, -9.717], [-0.001, 3.536, -9.65], [-3.056, 3.561, -7.933], [1.558, 6.226, -7.909], [3.051, 3.551, -7.889], [-1.538, 6.215, -7.865], [-1.555, 0.89, -7.859], [-6.147, 3.547, -7.839], [-0.002, 3.555, -7.808], [-4.593, 2.67, -7.273], [-3.087, 5.33, -7.274], [3.069, 5.322, -7.253], [6.149, 5.331, -7.246], [0.012, 5.345, -7.245], [-1.551, 2.666, -7.238], [1.54, 2.656, -7.226], [-4.604, 2.666, -5.363], [-3.08, 5.328, -5.364], [-1.545, 2.667, -5.347], [0.006, 5.339, -5.351], [-0.001, 0.0, -5.348], [1.543, 2.662, -5.339], [3.074, 5.327, -5.354], [-6.149, 3.547, -4.722], [3.079, 3.553, -4.719], [-3.077, 3.557, -4.72], [-1.541, 6.216, -4.724], [-1.541, 0.888, -4.721], [0.0, 3.556, -4.722], [1.543, 6.222, -4.72], [-6.153, 3.553, -2.831], [3.077, 3.553, -2.831], [-3.077, 3.553, -2.831], [-1.538, 6.217, -2.831], [-1.538, 0.888, -2.831], [0.0, 3.553, -2.831], [1.538, 6.217, -2.831], [0.0, 1.776, -2.204], [1.538, 4.441, -2.204], [-4.615, 4.441, -2.204], [4.615, 4.441, -2.204], [-3.077, 1.776, -2.204], [-1.538, 4.441, -2.204], [0.0, 7.105, -2.204], [0.0, 1.776, -0.317], [1.538, 4.441, -0.317], [-4.615, 4.441, -0.317], [4.615, 4.441, -0.317], [-3.077, 1.776, -0.317], [-1.538, 4.441, -0.317], [0.0, 7.105, -0.317], [-4.615, 2.664, 0.307], [-3.077, 5.329, 0.307], [-1.538, 2.664, 0.307], [0.0, 5.329, 0.307], [0.0, 0.0, 0.307], [1.538, 2.664, 0.307], [3.077, 5.329, 0.307], [-4.615, 2.664, 2.2], [-3.077, 5.329, 2.2], [-1.538, 2.664, 2.2], [0.0, 5.329, 2.2], [0.0, 0.0, 2.2], [1.538, 2.664, 2.2], [3.077, 5.329, 2.2], [0.0, 1.776, 2.831], [1.538, 4.441, 2.831], [-4.615, 4.441, 2.831], [4.615, 4.441, 2.831], [-3.077, 1.776, 2.831], [-1.538, 4.441, 2.831], [0.0, 7.105, 2.831], [-0.011, 1.779, 4.719], [1.539, 4.441, 4.719], [-4.629, 4.442, 4.705], [4.626, 4.436, 4.723], [-3.076, 1.765, 4.712], [-1.534, 4.447, 4.712], [0.004, 7.096, 4.717], [-6.173, 3.544, 5.332], [3.081, 3.556, 5.347], [-3.083, 3.552, 5.29], [-1.523, 6.217, 5.376], [-1.539, 0.879, 5.37], [-0.0, 3.56, 5.365], [1.545, 6.21, 5.367], [-3.101, 3.558, 7.139], [-6.188, 3.526, 7.206], [3.094, 3.555, 7.228], [0.001, 3.573, 7.262], [1.551, 6.217, 7.268], [-1.542, 0.873, 7.269], [-1.512, 6.213, 7.283], [-4.639, 2.683, 7.79], [-1.571, 2.68, 7.797], [1.54, 2.634, 7.805], [-3.051, 5.31, 7.803], [3.084, 5.318, 7.935], [0.035, 5.341, 7.949], [-1.552, 7.975, 7.953], [1.811, 2.47, 9.619], [-1.857, 2.852, 9.615], [-4.574, 3.044, 9.631], [-3.136, 4.997, 9.649], [3.107, 5.311, 9.85], [0.233, 5.356, 9.878], [5.965, 5.328, 9.897], [1.614, 4.007, 11.212], [-1.567, 1.336, 11.213], [1.65, 6.806, 11.296], [-1.358, 4.36, 11.29], [-3.148, 6.527, 11.36], [-6.312, 3.681, 11.4], [-0.853, 6.784, 12.237], [-3.938, 4.184, 12.291], [-0.023, 2.724, 12.517], [3.073, 5.362, 12.612], [-2.582, 2.531, 13.35], [0.522, 5.188, 13.356], [-0.625, 0.353, 13.705], [2.428, 2.998, 13.697], [-5.18, 2.446, 13.822], [-2.051, 5.067, 13.849], [-0.196, 2.906, 14.809], [2.863, 5.604, 14.862], [1.303, 1.196, 15.262], [4.376, 3.879, 15.099], [-2.41, 2.351, 15.707], [0.683, 5.027, 15.708], [-3.949, 4.157, 15.551], [-0.88, 6.829, 15.577], [-1.006, 0.689, 16.52], [2.133, 3.361, 16.447], [-1.473, 4.391, 16.658], [-4.548, 1.74, 16.753], [-6.211, 3.622, 17.685], [-3.062, 6.224, 17.433], [-0.067, 2.725, 17.46], [3.095, 5.38, 17.75], [-3.835, 3.975, 18.006], [-0.711, 6.669, 18.01], [-2.32, 2.248, 18.427], [0.848, 4.836, 18.287], [-0.664, 0.146, 19.258], [2.614, 2.969, 19.126], [-1.618, 4.836, 19.319], [-4.921, 1.982, 19.444], [0.05, 2.613, 19.81], [2.952, 5.4, 20.213], [1.481, 0.899, 20.704], [4.544, 3.674, 20.629]]}, "structure_relaxed_in_r2scan": {"lattice_angstrom": [[6.153, 5.329, 0.0], [-7.692, 2.664, 0.0], [0.902, -4.072, 36.151]], "species": ["Si", "Si", "Ru", "Ru", "Ru", "Ru", "Ru", "Ru", "Si", "Ru", "Si", "Si", "Si", "Ru", "Si", "Ru", "Si", "Si", "Si", "Si", "Si", "Si", "Si", "C", "C", "C", "C", "C", "C", "C", "Si", "Si", "Si", "Si", "Si", "Si", "Si", "C", "C", "C", "C", "C", "C", "C", "Si", "Si", "Si", "Si", "Si", "Si", "Si", "C", "C", "C", "C", "C", "C", "C", "Si", "Si", "Si", "Si", "Si", "Si", "Si", "C", "C", "C", "C", "C", "C", "C", "Si", "Si", "Si", "Si", "Si", "Si", "Si", "C", "C", "C", "C", "C", "C", "C", "Si", "Si", "Si", "Si", "Si", "Si", "Si", "C", "C", "C", "C", "C", "C", "C", "Si", "Si", "Si", "Si", "Si", "Si", "Si", "C", "C", "C", "C", "C", "C", "C", "Si", "Si", "Si", "Si", "Si", "Si", "Si", "C", "C", "C", "C", "C", "C", "C", "Si", "Si", "Si", "Si", "Si", "Si", "Si", "Ru", "Ru", "Ru", "Ru", "Ru", "Ru", "Si", "Si", "Si", "Si", "Ru", "Ru", "Ru", "Ru", "Ru", "Ru", "Ru", "Ru", "Si", "Si", "Si", "Si", "Ru", "Ru", "Ru", "Ru", "Ru", "Ru", "Ru", "Ru", "Si", "Si", "Si", "Si", "Ru", "Ru", "Ru", "Ru", "Ru", "Ru", "Ru", "Ru", "Si", "Si"], "cartesian_positions_angstrom": [[4.326, 3.825, -15.431], [1.185, 1.25, -15.468], [2.896, 5.635, -15.153], [-0.325, 2.97, -14.918], [-5.199, 2.058, -14.238], [-0.57, 0.272, -14.073], [2.375, 3.192, -13.784], [-2.325, 5.102, -13.848], [-4.145, 3.848, -13.101], [-2.526, 2.016, -13.037], [-0.76, 6.754, -12.816], [2.177, 5.56, -12.915], [-0.172, 2.312, -12.689], [0.128, 4.631, -12.628], [4.285, 4.21, -12.655], [-6.193, 3.522, -11.932], [-3.022, 1.806, -10.587], [-1.394, 4.463, -10.504], [1.425, 4.468, -10.458], [-4.597, 4.443, -10.347], [-0.009, 7.052, -10.329], [4.593, 4.421, -10.352], [-0.015, 1.778, -10.233], [-3.015, 3.582, -9.867], [1.574, 6.24, -9.795], [3.014, 3.561, -9.798], [-1.548, 6.199, -9.737], [-1.555, 0.873, -9.757], [-6.138, 3.53, -9.724], [0.002, 3.529, -9.653], [-3.055, 3.564, -7.929], [1.555, 6.229, -7.9], [3.052, 3.552, -7.887], [-1.542, 6.209, -7.862], [-1.551, 0.885, -7.868], [-6.149, 3.545, -7.839], [-0.003, 3.551, -7.811], [-4.596, 2.673, -7.266], [-3.089, 5.329, -7.263], [3.07, 5.323, -7.25], [6.151, 5.327, -7.242], [0.01, 5.342, -7.24], [-1.551, 2.661, -7.236], [1.539, 2.654, -7.224], [-4.606, 2.667, -5.36], [-3.082, 5.328, -5.361], [-1.547, 2.664, -5.347], [0.005, 5.337, -5.349], [-0.002, -0.0, -5.349], [1.541, 2.662, -5.339], [3.074, 5.327, -5.354], [-6.15, 3.548, -4.719], [3.077, 3.554, -4.717], [-3.078, 3.556, -4.717], [-1.541, 6.216, -4.722], [-1.54, 0.887, -4.718], [-0.001, 3.555, -4.72], [1.542, 6.222, -4.719], [-6.153, 3.553, -2.831], [3.077, 3.553, -2.831], [-3.077, 3.553, -2.831], [-1.538, 6.217, -2.831], [-1.538, 0.888, -2.831], [0.0, 3.553, -2.831], [1.538, 6.217, -2.831], [0.0, 1.776, -2.204], [1.538, 4.441, -2.204], [-4.615, 4.441, -2.204], [4.615, 4.441, -2.204], [-3.077, 1.776, -2.204], [-1.538, 4.441, -2.204], [0.0, 7.105, -2.204], [0.0, 1.776, -0.317], [1.538, 4.441, -0.317], [-4.615, 4.441, -0.317], [4.615, 4.441, -0.317], [-3.077, 1.776, -0.317], [-1.538, 4.441, -0.317], [0.0, 7.105, -0.317], [-4.615, 2.664, 0.307], [-3.077, 5.329, 0.307], [-1.538, 2.664, 0.307], [0.0, 5.329, 0.307], [0.0, 0.0, 0.307], [1.538, 2.664, 0.307], [3.077, 5.329, 0.307], [-4.615, 2.664, 2.2], [-3.077, 5.329, 2.2], [-1.538, 2.664, 2.2], [0.0, 5.329, 2.2], [0.0, 0.0, 2.2], [1.538, 2.664, 2.2], [3.077, 5.329, 2.2], [0.0, 1.776, 2.831], [1.538, 4.441, 2.831], [-4.615, 4.441, 2.831], [4.615, 4.441, 2.831], [-3.077, 1.776, 2.831], [-1.538, 4.441, 2.831], [0.0, 7.105, 2.831], [-0.006, 1.775, 4.723], [1.542, 4.439, 4.722], [-4.625, 4.438, 4.706], [4.629, 4.435, 4.725], [-3.073, 1.76, 4.714], [-1.528, 4.444, 4.716], [0.008, 7.094, 4.718], [-6.169, 3.54, 5.326], [3.084, 3.552, 5.34], [-3.079, 3.547, 5.282], [-1.518, 6.214, 5.368], [-1.536, 0.877, 5.367], [0.005, 3.554, 5.368], [1.55, 6.206, 5.363], [-3.094, 3.555, 7.129], [-6.178, 3.519, 7.201], [3.099, 3.547, 7.221], [0.008, 3.559, 7.275], [1.555, 6.21, 7.268], [-1.54, 0.869, 7.272], [-1.507, 6.207, 7.278], [-4.631, 2.678, 7.776], [-1.574, 2.676, 7.802], [1.555, 2.618, 7.81], [-3.047, 5.303, 7.788], [3.09, 5.308, 7.928], [0.042, 5.332, 7.944], [-1.547, 7.972, 7.941], [1.901, 2.458, 9.62], [-1.889, 2.823, 9.618], [-4.559, 2.992, 9.624], [-3.122, 5.003, 9.639], [3.118, 5.289, 9.855], [0.249, 5.317, 9.866], [5.982, 5.338, 9.875], [1.633, 3.973, 11.218], [-1.537, 1.315, 11.218], [1.66, 6.751, 11.271], [-1.331, 4.34, 11.274], [-3.086, 6.526, 11.352], [-6.298, 3.637, 11.376], [-0.802, 6.732, 12.283], [-3.898, 4.143, 12.425], [0.01, 2.687, 12.556], [3.097, 5.332, 12.615], [-2.53, 2.475, 13.358], [0.565, 5.129, 13.348], [-0.548, 0.282, 13.729], [2.466, 2.975, 13.759], [-5.184, 2.446, 13.848], [-2.057, 5.085, 13.887], [-0.196, 2.909, 14.845], [2.884, 5.59, 14.874], [1.305, 1.199, 15.253], [4.389, 3.872, 15.184], [-2.416, 2.389, 15.703], [0.656, 5.049, 15.687], [-3.983, 4.19, 15.739], [-0.896, 6.866, 15.756], [-1.037, 0.745, 16.588], [2.077, 3.42, 16.55], [-1.496, 4.43, 16.668], [-4.556, 1.743, 16.72], [-6.231, 3.664, 17.619], [-3.126, 6.285, 17.518], [-0.1, 2.779, 17.612], [3.034, 5.405, 17.853], [-3.913, 4.088, 18.182], [-0.822, 6.783, 18.183], [-2.372, 2.317, 18.395], [0.736, 4.938, 18.348], [-0.739, 0.328, 19.313], [2.461, 3.073, 19.238], [-1.755, 4.877, 19.373], [-4.946, 2.121, 19.45], [-0.106, 2.779, 20.002], [2.852, 5.528, 20.314], [1.414, 1.052, 20.626], [4.464, 3.801, 20.62]]}}, {"contact_face": "(001)", "contact_strains_percent": [2.4, 1.3], "area_angstrom2": 65.6, "formula": "C64Ru51Si98", "electron_barrier_eV": 1.09, "hole_barrier_eV": 1.82, "interface_energy_J_per_m2": 1.74, "rough_electron_barrier_at_the_opposite_face_eV": 1.06, "k_mesh": [6, 2, 1], "largest_force_eV_per_angstrom": 0.05, "relaxation_settled": true, "thickest_mixed_layer_angstrom": 0.4, "contact_atoms": 75, "contact_atoms_over_3.6_angstrom_from_the_semiconductors": 50, "structure_from_the_learned_potential": {"lattice_angstrom": [[4.615, 2.664, 0.0], [-6.153, 10.658, 0.0], [2.789, -1.402, 37.989]], "species": ["Ru", "Ru", "Ru", "Si", "Si", "Ru", "Si", "Ru", "Ru", "Ru", "Si", "Si", "Si", "Ru", "Ru", "Si", "Si", "Ru", "Ru", "Si", "Si", "Si", "Si", "Si", "Si", "Si", "Si", "C", "C", "C", "C", "C", "C", "C", "C", "Si", "Si", "Si", "Si", "Si", "Si", "Si", "Si", "C", "C", "C", "C", "C", "C", "C", "C", "Si", "Si", "Si", "Si", "Si", "Si", "Si", "Si", "C", "C", "C", "C", "C", "C", "C", "C", "Si", "Si", "Si", "Si", "Si", "Si", "Si", "Si", "C", "C", "C", "C", "C", "C", "C", "C", "Si", "Si", "Si", "Si", "Si", "Si", "Si", "Si", "C", "C", "C", "C", "C", "C", "C", "C", "Si", "Si", "Si", "Si", "Si", "Si", "Si", "Si", "C", "C", "C", "C", "C", "C", "C", "C", "Si", "Si", "Si", "Si", "Si", "Si", "Si", "Si", "C", "C", "C", "C", "C", "C", "C", "C", "Si", "Si", "Si", "Si", "Si", "Si", "Si", "Si", "C", "C", "C", "C", "C", "C", "C", "C", "Si", "Si", "Si", "Si", "Si", "Si", "Si", "Si", "Ru", "Ru", "Ru", "Ru", "Ru", "Ru", "Ru", "Si", "Ru", "Ru", "Ru", "Si", "Si", "Ru", "Ru", "Ru", "Si", "Si", "Si", "Ru", "Ru", "Ru", "Ru", "Ru", "Ru", "Si", "Si", "Si", "Ru", "Ru", "Ru", "Ru", "Ru", "Ru", "Si", "Si", "Si", "Ru", "Ru", "Ru", "Ru", "Ru", "Ru", "Si", "Si", "Si", "Ru", "Ru", "Ru", "Ru", "Ru", "Ru", "Si", "Si", "Si", "Ru", "Ru", "Ru"], "cartesian_positions_angstrom": [[-0.682, 4.835, -15.337], [1.317, 1.428, -15.32], [-2.717, 8.595, -15.355], [-2.597, 11.033, -14.693], [-0.742, 7.335, -14.55], [-3.047, 5.937, -14.49], [1.278, 3.655, -14.321], [3.289, 4.898, -14.28], [-5.064, 9.571, -14.306], [0.783, 6.008, -13.256], [-3.508, 8.004, -13.25], [0.4, 1.079, -13.142], [-1.61, 4.391, -13.15], [3.046, 2.074, -13.037], [-1.356, 9.605, -12.944], [0.504, 8.256, -12.466], [-1.116, 11.826, -12.178], [0.252, 3.306, -12.087], [-1.83, 6.644, -12.09], [3.043, 1.786, -10.516], [-1.562, 9.74, -10.482], [-1.498, 4.435, -10.48], [1.586, 4.441, -10.463], [0.015, 1.743, -10.368], [0.041, 7.125, -10.357], [-4.666, 9.751, -10.252], [-3.127, 7.143, -10.257], [1.587, 6.225, -9.833], [0.026, 3.57, -9.789], [3.089, 3.548, -9.791], [-1.51, 6.215, -9.804], [-4.61, 11.539, -9.758], [-3.099, 8.902, -9.719], [-1.613, 11.51, -9.709], [-0.027, 8.892, -9.704], [3.083, 3.549, -7.894], [0.018, 3.555, -7.901], [1.565, 6.22, -7.902], [1.54, 0.89, -7.863], [-1.569, 11.536, -7.85], [-1.532, 6.222, -7.882], [-3.087, 8.892, -7.832], [-0.013, 8.888, -7.834], [0.015, 5.336, -7.288], [-1.523, 2.668, -7.276], [1.543, 2.672, -7.262], [1.549, 7.993, -7.267], [4.61, 2.666, -7.25], [-1.546, 7.987, -7.24], [-0.013, 10.661, -7.228], [-3.094, 10.657, -7.212], [-4.619, 7.995, -5.339], [-3.081, 10.66, -5.332], [-3.07, 5.326, -5.356], [-1.54, 7.989, -5.342], [-1.533, 2.665, -5.364], [0.006, 5.329, -5.366], [-0.001, 0.003, -5.352], [1.54, 2.669, -5.357], [-1.54, 11.55, -4.714], [1.534, 0.894, -4.718], [0.004, 8.877, -4.724], [-3.077, 8.88, -4.714], [1.541, 6.216, -4.732], [-1.533, 6.212, -4.726], [3.076, 3.556, -4.726], [0.0, 3.555, -4.731], [-1.538, 11.546, -2.831], [1.538, 0.888, -2.831], [0.0, 8.882, -2.831], [-3.077, 8.882, -2.831], [1.538, 6.217, -2.831], [-1.538, 6.217, -2.831], [3.077, 3.553, -2.831], [0.0, 3.553, -2.831], [-3.077, 12.434, -2.204], [0.0, 1.776, -2.204], [-1.538, 9.77, -2.204], [-4.615, 9.77, -2.204], [0.0, 7.105, -2.204], [-3.077, 7.105, -2.204], [1.538, 4.441, -2.204], [-1.538, 4.441, -2.204], [-3.077, 12.434, -0.317], [0.0, 1.776, -0.317], [-1.538, 9.77, -0.317], [-4.615, 9.77, -0.317], [0.0, 7.105, -0.317], [-3.077, 7.105, -0.317], [1.538, 4.441, -0.317], [-1.538, 4.441, -0.317], [-4.615, 7.993, 0.307], [-3.077, 10.658, 0.307], [-3.077, 5.329, 0.307], [-1.538, 7.993, 0.307], [-1.538, 2.664, 0.307], [0.0, 5.329, 0.307], [0.0, 0.0, 0.307], [1.538, 2.664, 0.307], [-4.615, 7.993, 2.2], [-3.077, 10.658, 2.2], [-3.077, 5.329, 2.2], [-1.538, 7.993, 2.2], [-1.538, 2.664, 2.2], [0.0, 5.329, 2.2], [0.0, 0.0, 2.2], [1.538, 2.664, 2.2], [-3.077, 12.434, 2.831], [0.0, 1.776, 2.831], [-1.538, 9.77, 2.831], [-4.615, 9.77, 2.831], [0.0, 7.105, 2.831], [-3.077, 7.105, 2.831], [1.538, 4.441, 2.831], [-1.538, 4.441, 2.831], [-3.085, 12.427, 4.715], [0.005, 1.774, 4.724], [-1.529, 9.756, 4.712], [-4.613, 9.774, 4.724], [-0.002, 7.102, 4.72], [-3.079, 7.101, 4.712], [1.532, 4.453, 4.712], [-1.542, 4.437, 4.712], [-1.543, 11.531, 5.324], [1.542, 0.889, 5.4], [0.014, 8.87, 5.37], [-3.071, 8.88, 5.336], [1.536, 6.231, 5.37], [-1.55, 6.208, 5.332], [3.062, 3.553, 5.324], [0.003, 3.556, 5.338], [-1.554, 11.508, 7.19], [3.039, 3.554, 7.192], [0.012, 3.574, 7.217], [-3.05, 8.877, 7.215], [-1.546, 6.21, 7.209], [1.531, 6.242, 7.273], [0.02, 8.858, 7.273], [1.542, 0.887, 7.331], [-1.591, 13.288, 7.768], [-4.599, 7.996, 7.797], [-1.526, 2.672, 7.799], [-1.534, 7.972, 7.827], [-0.013, 5.34, 7.829], [-3.051, 10.613, 7.927], [1.515, 2.705, 7.928], [-3.051, 5.34, 8.002], [4.276, 2.466, 9.561], [-4.604, 8.08, 9.626], [-1.457, 2.631, 9.629], [-1.374, 7.703, 9.694], [-0.168, 5.619, 9.697], [-2.887, 10.413, 9.878], [1.424, 2.948, 9.881], [-2.687, 5.55, 9.972], [-0.057, 1.5, 11.083], [-4.88, 9.854, 11.086], [-1.054, 9.427, 11.135], [1.486, 5.029, 11.139], [2.875, 1.655, 11.201], [-3.118, 7.54, 11.388], [-1.177, 4.184, 11.392], [1.506, 7.969, 12.508], [-0.61, 6.748, 12.528], [1.199, 3.131, 12.872], [-2.836, 10.124, 12.874], [-0.723, 11.284, 12.938], [3.262, 4.376, 12.939], [-2.267, 12.893, 13.652], [1.836, 5.91, 13.78], [-0.113, 9.281, 13.775], [-0.302, 4.73, 13.879], [-2.206, 8.021, 13.876], [-4.382, 11.673, 13.989], [-4.416, 9.357, 14.928], [-0.245, 2.137, 14.926], [-2.298, 5.772, 14.773], [-2.097, 10.651, 15.418], [2.03, 3.505, 15.415], [-0.016, 7.088, 15.368], [-0.065, 9.471, 16.211], [-2.091, 12.994, 16.17], [2.013, 5.85, 16.226], [-2.57, 7.997, 16.355], [-4.589, 11.549, 16.494], [-0.506, 4.415, 16.356], [-5.088, 8.921, 17.484], [-0.968, 1.774, 17.48], [-3.044, 5.34, 17.379], [-2.962, 10.112, 17.627], [1.132, 3.02, 17.617], [-0.934, 6.554, 17.561], [-0.957, 8.926, 18.384], [-2.952, 12.489, 18.466], [1.091, 5.352, 18.405], [-3.248, 7.577, 18.972], [-5.263, 11.164, 19.098], [-1.224, 4.026, 18.969], [-0.617, 11.477, 19.911], [3.452, 4.352, 19.894], [1.43, 7.906, 19.878], [-2.754, 10.253, 20.06], [1.355, 3.122, 20.046], [-0.687, 6.708, 19.993], [-0.259, 9.327, 20.99], [-2.242, 12.886, 21.092], [1.794, 5.75, 21.055], [-2.372, 8.087, 21.148], [-4.355, 11.686, 21.344], [-0.339, 4.552, 21.087], [-4.325, 9.263, 22.117], [-0.293, 2.223, 22.076], [-2.282, 5.814, 22.072]]}, "structure_relaxed_in_r2scan": {"lattice_angstrom": [[4.615, 2.664, 0.0], [-6.153, 10.658, 0.0], [2.845, -1.51, 38.058]], "species": ["Ru", "Ru", "Ru", "Si", "Si", "Ru", "Si", "Ru", "Ru", "Ru", "Si", "Si", "Si", "Ru", "Ru", "Si", "Si", "Ru", "Ru", "Si", "Si", "Si", "Si", "Si", "Si", "Si", "Si", "C", "C", "C", "C", "C", "C", "C", "C", "Si", "Si", "Si", "Si", "Si", "Si", "Si", "Si", "C", "C", "C", "C", "C", "C", "C", "C", "Si", "Si", "Si", "Si", "Si", "Si", "Si", "Si", "C", "C", "C", "C", "C", "C", "C", "C", "Si", "Si", "Si", "Si", "Si", "Si", "Si", "Si", "C", "C", "C", "C", "C", "C", "C", "C", "Si", "Si", "Si", "Si", "Si", "Si", "Si", "Si", "C", "C", "C", "C", "C", "C", "C", "C", "Si", "Si", "Si", "Si", "Si", "Si", "Si", "Si", "C", "C", "C", "C", "C", "C", "C", "C", "Si", "Si", "Si", "Si", "Si", "Si", "Si", "Si", "C", "C", "C", "C", "C", "C", "C", "C", "Si", "Si", "Si", "Si", "Si", "Si", "Si", "Si", "C", "C", "C", "C", "C", "C", "C", "C", "Si", "Si", "Si", "Si", "Si", "Si", "Si", "Si", "Ru", "Ru", "Ru", "Ru", "Ru", "Ru", "Ru", "Si", "Ru", "Ru", "Ru", "Si", "Si", "Ru", "Ru", "Ru", "Si", "Si", "Si", "Ru", "Ru", "Ru", "Ru", "Ru", "Ru", "Si", "Si", "Si", "Ru", "Ru", "Ru", "Ru", "Ru", "Ru", "Si", "Si", "Si", "Ru", "Ru", "Ru", "Ru", "Ru", "Ru", "Si", "Si", "Si", "Ru", "Ru", "Ru", "Ru", "Ru", "Ru", "Si", "Si", "Si", "Ru", "Ru", "Ru"], "cartesian_positions_angstrom": [[-0.796, 4.991, -15.375], [1.263, 1.585, -15.376], [-2.758, 8.662, -15.441], [-2.664, 11.123, -14.744], [-0.899, 7.372, -14.572], [-3.341, 5.945, -14.58], [1.21, 3.79, -14.344], [3.249, 5.026, -14.298], [-5.104, 9.702, -14.343], [0.651, 6.044, -13.294], [-3.64, 8.046, -13.366], [0.345, 1.173, -13.201], [-1.693, 4.466, -13.196], [3.001, 2.126, -13.063], [-1.366, 9.711, -13.014], [0.401, 8.258, -12.446], [-1.12, 11.917, -12.216], [0.171, 3.379, -12.024], [-1.98, 6.714, -12.32], [3.048, 1.784, -10.515], [-1.544, 9.752, -10.498], [-1.477, 4.417, -10.448], [1.597, 4.433, -10.433], [0.013, 1.728, -10.354], [0.053, 7.111, -10.37], [-4.659, 9.732, -10.273], [-3.087, 7.114, -10.322], [1.597, 6.212, -9.809], [0.05, 3.541, -9.767], [3.094, 3.537, -9.77], [-1.488, 6.191, -9.793], [-4.605, 11.526, -9.762], [-3.079, 8.879, -9.746], [-1.605, 11.505, -9.693], [-0.008, 8.888, -9.717], [3.093, 3.54, -7.88], [0.031, 3.541, -7.885], [1.575, 6.212, -7.894], [1.55, 0.876, -7.866], [-1.562, 11.525, -7.847], [-1.516, 6.21, -7.875], [-3.075, 8.882, -7.856], [-0.002, 8.885, -7.851], [0.027, 5.322, -7.27], [-1.514, 2.66, -7.261], [1.554, 2.657, -7.249], [1.555, 7.988, -7.26], [4.621, 2.656, -7.241], [-1.534, 7.981, -7.242], [-0.0, 10.656, -7.23], [-3.086, 10.644, -7.21], [-4.612, 7.99, -5.344], [-3.078, 10.651, -5.334], [-3.067, 5.323, -5.358], [-1.535, 7.986, -5.348], [-1.527, 2.661, -5.36], [0.012, 5.324, -5.361], [0.004, -0.004, -5.35], [1.546, 2.66, -5.353], [-1.536, 11.542, -4.713], [1.539, 0.887, -4.713], [0.006, 8.874, -4.721], [-3.072, 8.874, -4.711], [1.547, 6.212, -4.726], [-1.53, 6.209, -4.723], [3.081, 3.551, -4.721], [0.007, 3.55, -4.724], [-1.538, 11.546, -2.831], [1.538, 0.888, -2.831], [0.0, 8.882, -2.831], [-3.077, 8.882, -2.831], [1.538, 6.217, -2.831], [-1.538, 6.217, -2.831], [3.077, 3.553, -2.831], [0.0, 3.553, -2.831], [-3.077, 12.434, -2.204], [0.0, 1.776, -2.204], [-1.538, 9.77, -2.204], [-4.615, 9.77, -2.204], [0.0, 7.105, -2.204], [-3.077, 7.105, -2.204], [1.538, 4.441, -2.204], [-1.538, 4.441, -2.204], [-3.077, 12.434, -0.317], [0.0, 1.776, -0.317], [-1.538, 9.77, -0.317], [-4.615, 9.77, -0.317], [0.0, 7.105, -0.317], [-3.077, 7.105, -0.317], [1.538, 4.441, -0.317], [-1.538, 4.441, -0.317], [-4.615, 7.993, 0.307], [-3.077, 10.658, 0.307], [-3.077, 5.329, 0.307], [-1.538, 7.993, 0.307], [-1.538, 2.664, 0.307], [0.0, 5.329, 0.307], [0.0, 0.0, 0.307], [1.538, 2.664, 0.307], [-4.615, 7.993, 2.2], [-3.077, 10.658, 2.2], [-3.077, 5.329, 2.2], [-1.538, 7.993, 2.2], [-1.538, 2.664, 2.2], [0.0, 5.329, 2.2], [0.0, 0.0, 2.2], [1.538, 2.664, 2.2], [-3.077, 12.434, 2.831], [0.0, 1.776, 2.831], [-1.538, 9.77, 2.831], [-4.615, 9.77, 2.831], [0.0, 7.105, 2.831], [-3.077, 7.105, 2.831], [1.538, 4.441, 2.831], [-1.538, 4.441, 2.831], [-3.083, 12.43, 4.717], [0.006, 1.776, 4.726], [-1.531, 9.758, 4.715], [-4.612, 9.774, 4.726], [-0.0, 7.105, 4.725], [-3.081, 7.103, 4.714], [1.532, 4.452, 4.715], [-1.542, 4.437, 4.714], [-1.541, 11.532, 5.322], [1.546, 0.892, 5.392], [0.011, 8.874, 5.369], [-3.074, 8.881, 5.336], [1.537, 6.23, 5.368], [-1.551, 6.21, 5.323], [3.064, 3.556, 5.322], [0.002, 3.555, 5.336], [-1.549, 11.513, 7.192], [3.043, 3.559, 7.192], [0.007, 3.57, 7.22], [-3.058, 8.878, 7.22], [-1.548, 6.211, 7.198], [1.533, 6.237, 7.279], [0.016, 8.866, 7.28], [1.547, 0.893, 7.322], [-1.585, 13.295, 7.756], [-4.603, 8.002, 7.82], [-1.525, 2.67, 7.821], [-1.54, 7.971, 7.816], [-0.02, 5.337, 7.817], [-3.046, 10.618, 7.921], [1.52, 2.71, 7.922], [-3.053, 5.342, 7.986], [4.311, 2.488, 9.549], [-4.632, 8.097, 9.666], [-1.457, 2.597, 9.666], [-1.439, 7.688, 9.682], [-0.215, 5.567, 9.683], [-2.866, 10.447, 9.871], [1.463, 2.95, 9.873], [-2.68, 5.558, 9.957], [0.025, 1.496, 11.088], [-4.843, 9.931, 11.088], [-1.07, 9.372, 11.144], [1.428, 5.045, 11.146], [2.963, 1.708, 11.205], [-3.152, 7.481, 11.42], [-1.252, 4.187, 11.42], [1.469, 7.952, 12.525], [-0.636, 6.735, 12.555], [1.235, 3.124, 12.84], [-2.829, 10.16, 12.844], [-0.702, 11.313, 12.925], [3.292, 4.39, 12.924], [-2.291, 12.886, 13.666], [1.782, 5.866, 13.778], [-0.181, 9.265, 13.772], [-0.353, 4.661, 13.854], [-2.291, 8.021, 13.859], [-4.401, 11.665, 13.988], [-4.346, 9.33, 14.907], [-0.237, 2.226, 14.9], [-2.292, 5.784, 14.772], [-2.061, 10.678, 15.413], [2.071, 3.531, 15.408], [-0.003, 7.104, 15.355], [-0.029, 9.486, 16.209], [-2.076, 13.005, 16.201], [2.039, 5.889, 16.223], [-2.525, 8.024, 16.382], [-4.574, 11.568, 16.464], [-0.458, 4.457, 16.375], [-5.062, 8.93, 17.482], [-0.951, 1.806, 17.466], [-3.014, 5.368, 17.373], [-2.946, 10.143, 17.633], [1.161, 3.037, 17.624], [-0.886, 6.585, 17.583], [-0.938, 8.941, 18.41], [-2.956, 12.503, 18.483], [1.126, 5.375, 18.434], [-3.234, 7.594, 18.991], [-5.268, 11.166, 19.092], [-1.199, 4.059, 18.975], [-0.616, 11.482, 19.917], [3.463, 4.373, 19.877], [1.431, 7.931, 19.867], [-2.758, 10.265, 20.084], [1.362, 3.128, 20.071], [-0.69, 6.722, 20.038], [-0.249, 9.344, 21.006], [-2.236, 12.911, 21.101], [1.861, 5.801, 21.054], [-2.374, 8.126, 21.189], [-4.343, 11.688, 21.378], [-0.266, 4.577, 21.099], [-4.327, 9.285, 22.146], [-0.277, 2.168, 22.092], [-2.297, 5.85, 22.079]]}}], "notes_on_the_results": {"notes": ["the search could add or remove atoms at the chemical potentials given, as if from a reservoir, and the interface energy includes what that gained; had the two crystals been their only source, with pure elements left over, the same cells would give 1.90 J/m², or less if those elements reacted in turn"]}, "run_times": ["structure search with the learned potential PET-MAD, 2 runs (179 to 213 atoms): 1,304 to 1,475 s each on 16 vCPUs (AMD EPYC, Intel Xeon).", "r²SCAN relaxation in our DFT code, 2 runs (179 to 213 atoms): 199 to 1,389 s each on 16 vCPUs (AMD EPYC).", "r²SCAN single point in our DFT code (179 atoms): 1,286 s on 16 vCPUs (Intel Xeon).", "r²SCAN single point in our DFT code (213 atoms): 337 s on 16 vCPUs (Intel Xeon)."]}